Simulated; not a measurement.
{"series": "Responses to fields and strains: Fluorite oxides with 2 Y on cation sites, 1 Ti on cation sites and 1 anion vacancy, in a cell of 32 formula units, stress-free", "what_changes": "the host", "about": "These values are gathered from the members' own records, and the series may have further members that aren't given here. A pair of members is compared in the methods that have both. The methods disagree on it if two put it in opposite orders, each by more than any stated margin, and it's otherwise too close to tell if one is within that margin. Signs are counted likewise. A percentage is null where the mean size is within the margin. Agreement between methods doesn't show that they're right.", "quantities": [{"quantity": "the polar phase's mean static permittivity", "methods_and_checks": ["DFT, for one domain at 0 K, from structures that the learned potential PET-MAD proposed. Each functional has its own relaxations. Against measurements, the static permittivity of stress-free cells in r²SCAN+rVV10 had errors of −31 to +145% (8 values) in HfO2 and its alloys and −11 to +27% (6 values) in ZrO2 and its alloys."], "members": [{"member": "Hf0.5Zr0.5O2", "r²SCAN+rVV10": 24.3, "r²SCAN": 25.3, "PBEsol": 25.6, "LDA": 24.0, "HSE06": 24.7}, {"member": "HfO2", "r²SCAN+rVV10": 22.0, "r²SCAN": 22.9, "PBEsol": 23.4, "LDA": 22.1, "HSE06": 22.4}, {"member": "ZrO2", "r²SCAN+rVV10": 26.7, "r²SCAN": 28.2, "PBEsol": 28.0, "LDA": 26.1, "HSE06": 28.1}], "agreement": {"margin": 0.3, "all methods": {"on_each_member's_sign": {"agree": 3, "disagree": 0}, "on_each_pair's_order": {"agree": 3, "disagree": 0}}, "r²SCAN against r²SCAN+rVV10": {"on_each_member's_sign": {"agree": 3, "disagree": 0}, "on_each_pair's_order": {"agree": 3, "disagree": 0}, "mean_difference": 1.13, "mean_absolute_difference_as_percent_of_the_mean_size": 4.7, "mean_absolute_difference_in_changes_between_members_as_percent_of_their_mean_size": 12.8}, "PBEsol against r²SCAN+rVV10": {"on_each_member's_sign": {"agree": 3, "disagree": 0}, "on_each_pair's_order": {"agree": 3, "disagree": 0}, "mean_difference": 1.33, "mean_absolute_difference_as_percent_of_the_mean_size": 5.5, "mean_absolute_difference_in_changes_between_members_as_percent_of_their_mean_size": 2.1}, "LDA against r²SCAN+rVV10": {"on_each_member's_sign": {"agree": 3, "disagree": 0}, "on_each_pair's_order": {"agree": 3, "disagree": 0}, "mean_difference": -0.267, "mean_absolute_difference_as_percent_of_the_mean_size": 1.4, "mean_absolute_difference_in_changes_between_members_as_percent_of_their_mean_size": 14.9}, "HSE06 against r²SCAN+rVV10": {"on_each_member's_sign": {"agree": 3, "disagree": 0}, "on_each_pair's_order": {"agree": 3, "disagree": 0}, "mean_difference": 0.733, "mean_absolute_difference_as_percent_of_the_mean_size": 3.0, "mean_absolute_difference_in_changes_between_members_as_percent_of_their_mean_size": 21.3}}}, {"quantity": "the polar phase's e33, in C/m²", "methods_and_checks": ["DFT, for one domain at 0 K, from structures that the learned potential PET-MAD proposed. Each functional has its own relaxations. Signs are for an axis along the polarisation, as counted from the fluorite structure. This quantity wasn't checked against measurements in HfO2 or ZrO2."], "members": [{"member": "Hf0.5Zr0.5O2", "r²SCAN+rVV10": -1.25, "r²SCAN": -1.25, "PBEsol": -1.2, "LDA": -1.32, "HSE06": -1.56}, {"member": "HfO2", "r²SCAN+rVV10": -1.2, "r²SCAN": -1.18, "PBEsol": -1.17, "LDA": -1.25, "HSE06": -1.43}, {"member": "ZrO2", "r²SCAN+rVV10": -1.46, "r²SCAN": -1.6, "PBEsol": -1.38, "LDA": -1.52, "HSE06": -2.66}], "agreement": {"margin": 0.015, "all methods": {"on_each_member's_sign": {"agree": 3, "disagree": 0}, "on_each_pair's_order": {"agree": 3, "disagree": 0}}, "r²SCAN against r²SCAN+rVV10": {"on_each_member's_sign": {"agree": 3, "disagree": 0}, "on_each_pair's_order": {"agree": 3, "disagree": 0}, "mean_difference": -0.04, "mean_absolute_difference_as_percent_of_the_mean_size": 4.1, "mean_absolute_difference_in_changes_between_members_as_percent_of_their_mean_size": 61.5}, "PBEsol against r²SCAN+rVV10": {"on_each_member's_sign": {"agree": 3, "disagree": 0}, "on_each_pair's_order": {"agree": 3, "disagree": 0}, "mean_difference": 0.0533, "mean_absolute_difference_as_percent_of_the_mean_size": 4.1, "mean_absolute_difference_in_changes_between_members_as_percent_of_their_mean_size": 19.2}, "LDA against r²SCAN+rVV10": {"on_each_member's_sign": {"agree": 3, "disagree": 0}, "on_each_pair's_order": {"agree": 3, "disagree": 0}, "mean_difference": -0.06, "mean_absolute_difference_as_percent_of_the_mean_size": 4.6, "mean_absolute_difference_in_changes_between_members_as_percent_of_their_mean_size": 7.7}, "HSE06 against r²SCAN+rVV10": {"on_each_member's_sign": {"agree": 3, "disagree": 0}, "on_each_pair's_order": {"agree": 3, "disagree": 0}, "mean_difference": -0.58, "mean_absolute_difference_as_percent_of_the_mean_size": 44.5, "mean_absolute_difference_in_changes_between_members_as_percent_of_their_mean_size": 373.1}}}, {"quantity": "the polar phase's d33 with its plane clamped, in pm/V", "methods_and_checks": ["DFT, for one domain at 0 K, from structures that the learned potential PET-MAD proposed. Each functional has its own relaxations. Signs are for an axis along the polarisation, as counted from the fluorite structure. This quantity wasn't checked against measurements in HfO2 or ZrO2."], "members": [{"member": "Hf0.5Zr0.5O2", "r²SCAN+rVV10": -3.24, "r²SCAN": -3.26, "PBEsol": -3.22, "LDA": -3.41, "HSE06": -4.23}, {"member": "HfO2", "r²SCAN+rVV10": -3.02, "r²SCAN": -2.97, "PBEsol": -3.06, "LDA": -3.15, "HSE06": -3.68}, {"member": "ZrO2", "note": "Its own record lists a doubt. The polar phase's softest strain has a modulus of 74 GPa in r²SCAN+rVV10, 63 GPa in r²SCAN, 70 GPa in PBEsol, 76 GPa in LDA and 5 GPa in HSE06, so the constants d that involve it are uncertain.", "r²SCAN+rVV10": -3.9, "r²SCAN": -4.39, "PBEsol": -3.81, "LDA": -4.02, "HSE06": -13.49}], "agreement": {"margin": 0.05, "all methods": {"on_each_member's_sign": {"agree": 3, "disagree": 0}, "on_each_pair's_order": {"agree": 3, "disagree": 0}}, "r²SCAN against r²SCAN+rVV10": {"on_each_member's_sign": {"agree": 3, "disagree": 0}, "on_each_pair's_order": {"agree": 3, "disagree": 0}, "mean_difference": -0.153, "mean_absolute_difference_as_percent_of_the_mean_size": 5.5, "mean_absolute_difference_in_changes_between_members_as_percent_of_their_mean_size": 61.4}, "PBEsol against r²SCAN+rVV10": {"on_each_member's_sign": {"agree": 3, "disagree": 0}, "on_each_pair's_order": {"agree": 3, "disagree": 0}, "mean_difference": 0.0233, "mean_absolute_difference_as_percent_of_the_mean_size": 1.5, "mean_absolute_difference_in_changes_between_members_as_percent_of_their_mean_size": 14.8}, "LDA against r²SCAN+rVV10": {"on_each_member's_sign": {"agree": 3, "disagree": 0}, "on_each_pair's_order": {"agree": 3, "disagree": 0}, "mean_difference": -0.14, "mean_absolute_difference_as_percent_of_the_mean_size": 4.1, "mean_absolute_difference_in_changes_between_members_as_percent_of_their_mean_size": 5.7}, "HSE06 against r²SCAN+rVV10": {"on_each_member's_sign": {"agree": 3, "disagree": 0}, "on_each_pair's_order": {"agree": 3, "disagree": 0}, "mean_difference": -3.75, "mean_absolute_difference_as_percent_of_the_mean_size": 110.6, "mean_absolute_difference_in_changes_between_members_as_percent_of_their_mean_size": 1014.8}}}, {"quantity": "the tetragonal phase's mean static permittivity", "methods_and_checks": ["DFT, for one domain at 0 K, from structures that the learned potential PET-MAD proposed. Each functional has its own relaxations. Against measurements, the static permittivity of stress-free cells in r²SCAN+rVV10 had errors of −31 to +145% (8 values) in HfO2 and its alloys and −11 to +27% (6 values) in ZrO2 and its alloys."], "members": [{"member": "Hf0.5Zr0.5O2", "r²SCAN+rVV10": 38.9, "r²SCAN": 44.6, "PBEsol": 41.1, "LDA": 35.1, "HSE06": 39.9}, {"member": "HfO2", "note": "In HSE06 the tetragonal cell has distorted with the cell's own period, and only 71% of the Hf and Zr that could have eight bonds keep them. That can halve its permittivity. The other methods are in a less distorted form.", "r²SCAN+rVV10": 38.4, "r²SCAN": 44.5, "PBEsol": 41.4, "LDA": 37.6, "HSE06": 39.4}, {"member": "ZrO2", "r²SCAN+rVV10": 37.6, "r²SCAN": 41.0, "PBEsol": 40.3, "LDA": 35.1, "HSE06": 39.1}], "agreement": {"margin": 0.4, "all methods": {"on_each_member's_sign": {"agree": 3, "disagree": 0}, "on_each_pair's_order": {"agree": 0, "disagree": 1, "too_close_to_tell": 2}}, "r²SCAN against r²SCAN+rVV10": {"on_each_member's_sign": {"agree": 3, "disagree": 0}, "on_each_pair's_order": {"agree": 2, "disagree": 0, "too_close_to_tell": 1}, "mean_difference": 5.07, "mean_absolute_difference_as_percent_of_the_mean_size": 13.2, "mean_absolute_difference_in_changes_between_members_as_percent_of_their_mean_size": 207.7}, "PBEsol against r²SCAN+rVV10": {"on_each_member's_sign": {"agree": 3, "disagree": 0}, "on_each_pair's_order": {"agree": 2, "disagree": 0, "too_close_to_tell": 1}, "mean_difference": 2.63, "mean_absolute_difference_as_percent_of_the_mean_size": 6.9, "mean_absolute_difference_in_changes_between_members_as_percent_of_their_mean_size": 61.5}, "LDA against r²SCAN+rVV10": {"on_each_member's_sign": {"agree": 3, "disagree": 0}, "on_each_pair's_order": {"agree": 1, "disagree": 1, "too_close_to_tell": 1}, "mean_difference": -2.37, "mean_absolute_difference_as_percent_of_the_mean_size": 6.2, "mean_absolute_difference_in_changes_between_members_as_percent_of_their_mean_size": 230.8}, "HSE06 against r²SCAN+rVV10": {"on_each_member's_sign": {"agree": 3, "disagree": 0}, "on_each_pair's_order": {"agree": 2, "disagree": 0, "too_close_to_tell": 1}, "mean_difference": 1.17, "mean_absolute_difference_as_percent_of_the_mean_size": 3.0, "mean_absolute_difference_in_changes_between_members_as_percent_of_their_mean_size": 38.5}}}, {"quantity": "the monoclinic phase's mean static permittivity", "methods_and_checks": ["DFT, for one domain at 0 K, from structures that the learned potential PET-MAD proposed. Each functional has its own relaxations. Against measurements, the static permittivity of stress-free cells in r²SCAN+rVV10 had errors of −31 to +145% (8 values) in HfO2 and its alloys and −11 to +27% (6 values) in ZrO2 and its alloys."], "members": [{"member": "Hf0.5Zr0.5O2", "r²SCAN+rVV10": 18.6, "r²SCAN": 19.0, "PBEsol": 19.5, "LDA": 18.5, "HSE06": 18.3}, {"member": "HfO2", "r²SCAN+rVV10": 17.4, "r²SCAN": 17.8, "PBEsol": 18.3, "LDA": 17.5, "HSE06": 17.1}, {"member": "ZrO2", "r²SCAN+rVV10": 19.7, "r²SCAN": 20.1, "PBEsol": 20.6, "LDA": 19.4, "HSE06": 19.3}], "agreement": {"margin": 0.2, "all methods": {"on_each_member's_sign": {"agree": 3, "disagree": 0}, "on_each_pair's_order": {"agree": 3, "disagree": 0}}, "r²SCAN against r²SCAN+rVV10": {"on_each_member's_sign": {"agree": 3, "disagree": 0}, "on_each_pair's_order": {"agree": 3, "disagree": 0}, "mean_difference": 0.4, "mean_absolute_difference_as_percent_of_the_mean_size": 2.2, "mean_absolute_difference_in_changes_between_members_as_percent_of_their_mean_size": 0.0}, "PBEsol against r²SCAN+rVV10": {"on_each_member's_sign": {"agree": 3, "disagree": 0}, "on_each_pair's_order": {"agree": 3, "disagree": 0}, "mean_difference": 0.9, "mean_absolute_difference_as_percent_of_the_mean_size": 4.8, "mean_absolute_difference_in_changes_between_members_as_percent_of_their_mean_size": 0.0}, "LDA against r²SCAN+rVV10": {"on_each_member's_sign": {"agree": 3, "disagree": 0}, "on_each_pair's_order": {"agree": 3, "disagree": 0}, "mean_difference": -0.1, "mean_absolute_difference_as_percent_of_the_mean_size": 0.9, "mean_absolute_difference_in_changes_between_members_as_percent_of_their_mean_size": 17.4}, "HSE06 against r²SCAN+rVV10": {"on_each_member's_sign": {"agree": 3, "disagree": 0}, "on_each_pair's_order": {"agree": 3, "disagree": 0}, "mean_difference": -0.333, "mean_absolute_difference_as_percent_of_the_mean_size": 1.8, "mean_absolute_difference_in_changes_between_members_as_percent_of_their_mean_size": 4.3}}}]}